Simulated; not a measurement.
{"formula": "CeMoO4Cl", "space_group": "Pc", "property": "relaxed structure and ground state", "method": {"name": "PBE", "program": "VASP 6.6.1", "in_general": "The crystal is relaxed with density functional theory in VASP, a plane-wave PAW code, using PBE, a GGA functional, with spin. DFT starts from a learned potential's guess (PET-MAD or PET-OMat) where that lies near the starting structure, and from the starting structure too where the guess goes far. A few collinear magnetic orders are tried wherever a moment survives, and the relaxation keeps the starting symmetry unless such an order lowers it. All this is at 0 K, for perfectly ordered crystals, without zero-point energy, spin–orbit coupling, a Hubbard U or long-range dispersion forces. VASP gives the energies, forces and stresses, and our own optimiser moves the atoms and the cell, with the stress corrected for the finite cutoff.", "caveats": ["The ground state's runs didn't search the filling of the open d or f shell, so a state of lower energy, perhaps with a gap, may have been missed."]}, "notes": ["Ce's 4f electrons are in the valence. Functionals often place such levels poorly, and we haven't tested PBE on them."], "values": {"volume_Å3_per_atom": 16.05, "density_g_per_cm3": 4.96, "formation_energy_eV_per_atom": -2.471, "band_gap_eV": 0.08, "least_direct_gap_eV": 0.09, "magnetic_order": "ferromagnetic", "net_spin_moment_μB_per_formula_unit": 1.0, "largest_atomic_spin_moment_μB": 0.81}, "structure": {"cell": {"a": 9.744, "b": 5.948, "c": 7.757, "beta": 90.15}, "sites": [["Ce", "2a", 0, 0.0593, 0], ["Ce", "2a", 0.4272, 0.4404, 0.2481], ["Mo", "2a", 0.5663, 0.0028, 0.0253], ["Mo", "2a", 0.8604, 0.4951, 0.7751], ["O", "2a", 0.4785, 0.2718, 0.5337], ["O", "2a", 0.4834, 0.266, 0.9613], ["O", "2a", 0.5485, 0.0739, 0.2535], ["O", "2a", 0.6823, 0.5021, 0.2493], ["O", "2a", 0.7443, 0.0073, 0.5016], ["O", "2a", 0.8775, 0.4248, 0.004], ["O", "2a", 0.9436, 0.2282, 0.2858], ["O", "2a", 0.9485, 0.234, 0.7129], ["Cl", "2a", 0.2001, 0.4793, 0.9964], ["Cl", "2a", 0.2268, 0.017, 0.2516]], "relaxed_in": "PBE", "starting_structure": "a measured one from the Crystallography Open Database", "before_relaxation": {"space_group": "Pc", "cell": {"a": 9.551, "b": 5.793, "c": 7.95, "beta": 90.01}, "sites": [["Ce", "2a", 0, 0.0497, 0], ["Ce", "2a", 0.414, 0.4504, 0.2494], ["Mo", "2a", 0.5642, 0.002, 0.0349], ["Mo", "2a", 0.8492, 0.4941, 0.7833], ["O", "2a", 0.4694, 0.2714, 0.5238], ["O", "2a", 0.4751, 0.2634, 0.9682], ["O", "2a", 0.5465, 0.0702, 0.2514], ["O", "2a", 0.6711, 0.4984, 0.2404], ["O", "2a", 0.7446, 0.0269, 0.5009], ["O", "2a", 0.8568, 0.4391, 0.0015], ["O", "2a", 0.9351, 0.2304, 0.2746], ["O", "2a", 0.9403, 0.239, 0.7199], ["Cl", "2a", 0.1822, 0.4896, 0.9986], ["Cl", "2a", 0.2301, 0.0092, 0.2474]]}}, "measured": ["Measured at 297 K: a = 9.551 Å, b = 5.793 Å, c = 7.950 Å and β = 90.01° (Jiao et al., Dalton Transactions, 2023; COD 7714750). The relaxed volume is 2.2% larger. In the measured cell, the relaxed fractional coordinates put every atom within 0.15 Å of its measured place."], "notes_on_the_results": {"notes": ["Relaxed CeMoO₄Cl: space group Pc, 28 atoms in the primitive cell, 16.05 Å³ per atom, 4.96 g/cm³", "Neighbours: Ce1 and Ce2 have 6 O at 2.44 to 2.52 Å and 3 Cl at 2.96 to 3.19 Å [more Cl from 3.95 Å]. Mo1 and Mo2 have 5 O (4 at 1.75 to 1.84 and 1 at 2.16 Å) [MoO₅ trigonal bipyramid]. O1, O2, O7 and O8 have 1 Mo at 1.83 to 1.84 Å and 2 Ce at 2.44 to 2.52 Å. O3 and O6 have 2 Mo (1 at 1.83 and 1 at 2.16 Å) (152 to 153° apart) and 1 Ce at 2.48 Å. O4 and O5 have 1 Mo at 1.75 Å and 1 Ce at 2.51 to 2.52 Å. Cl1 and Cl2 have 3 Ce at 2.96 to 3.19 Å. The shortest Ce–Mo distance is 3.41 Å, Mo–Mo 3.88 Å and Ce–Ce 3.94 Å.", "DFT ends in this structure both from the starting structure and from a learned potential's guess.", "Formation energy: −2.471 eV per atom, from fcc Ce (space group Fm-3m), bcc Mo (space group Im-3m), O₂ molecules and Cl₂ molecules.", "Magnetism: undecided, since the lowest states are too close to rank with confidence. One has opposed spins and no net moment, and the results here are for another, which is ferromagnetic, with a net moment of 1.00 μB per formula unit (μ₀M = 0.104 T). The moments within atomic spheres, whose radii are about 0.4 of each atom's shortest bond and so grow with it, are Ce1 0.81, Ce2 0.81, Mo1 0.06, Mo2 0.07 μB.", "This is the lowest state found from ten collinear starts. On the structure relaxed from parallel spins, rougher runs with fewer k-points give the states these energies in meV per Ce, by the share of pairs that are opposed: parallel, 0; none of Ce1–Ce1 at 3.94 Å, all of Ce1–Ce2 at 5.11 Å and all at 6.33 Å, +1.2; all of Ce1–Ce1 at 3.94 Å, all of Ce1–Ce2 at 5.11 Å and all at 6.33 Å, +1.7. With the full k-points, and relaxed only where that promised a gain, the best other state lies 1.4 meV per Ce higher. The list leaves out further states, from +1.8 up.", "Band gap (PBE): 0.08 eV, indirect, from Γ to a point near k = (0.5, 0.41, 0). Both edges belong to the majority spin. The least direct gap within one spin is 0.09 eV, at a point near k = (0.5, 0.36, 0). Here k is in the reciprocal axes of the conventional cell."]}, "run_times": {"this_calculation": ["The learned potential PET-MAD, first guess at the structure, which DFT may not use (28 atoms): 16 s on 4 vCPUs (AMD EPYC).", "VASP, PBE single point, 16 runs: from 4.0 min (28 atoms, 36 k-points, light settings) to 2.3 h (56 atoms, 18 k-points, spin-polarised, light settings) on 32 vCPUs, summing to 10 h.", "The learned potential PET-OMat, finite-difference Hessian to precondition DFT's relaxation, 3 runs (28 atoms): 13 to 17 s each on 4 vCPUs, summing to 44 s.", "VASP, PBE relaxation, 3 runs (28 atoms, spin-polarised): from 1.8 h (24 k-points, 8 steps) to 7.9 h (48 k-points, 10 steps) on 32 vCPUs (AMD EPYC), summing to 13 h.", "VASP, PBE single point with band energies, 3 runs (28 atoms, 100 k-points, spin-polarised): from 34 min (bands at 126 k-points) to 40 min (bands at 107 k-points) on 32 vCPUs (AMD EPYC), summing to 1.9 h.", "Together these used 813 vCPU-hours."]}}